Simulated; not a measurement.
{"formula": "Nb5S8", "space_group": "C2/m", "property": "magnetic moments under pressure", "method": {"name": "r²SCAN+rVV10, from cells of slightly less and more volume with the shape and atoms relaxed, at 0 K", "program": "dft", "known_error": "In our tests of r²SCAN on three strongly magnetic metals, the net moment's fall with pressure was within 12% of the measured one in two of them, but three times too small in YFe₂, and in 29 crystals whose d ln m/d ln V was 1 or more, another meta-GGA found no magnetic order in half, and typically differed by a factor of two in the rest."}, "notes": ["Its molecules, chains or layers are only weakly bound to one another, so the modulus, and any slope per GPa, is rough.", "The remaining notes are on the crystal's structure and ground state.", "r²SCAN+rVV10 can give a metal moments that are too large, or that the real one lacks, and can choose the wrong order."], "structure": {"cell": {"a": 25.383, "b": 3.305, "c": 5.791, "beta": 102.48}, "sites": [["Nb", "2a", 0, 0, 0], ["Nb", "4i", 0.13, 0, 0.1308], ["Nb", "4i", 0.3708, 0, 0.361], ["S", "4i", 0.0648, 0, 0.7383], ["S", "4i", 0.1924, 0, 0.8612], ["S", "4i", 0.3085, 0, 0.6391], ["S", "4i", 0.4358, 0, 0.7555]], "relaxed_in": "r²SCAN+rVV10", "starting_structure": "a guess, made by putting other elements into another crystal's structure, and relaxing or resizing it with learned potentials"}, "values": {"log_moment_slope_with_log_volume": 2.65, "hydrostatic_bulk_modulus_GPa": 63.9}, "ground_state": {"method": "r²SCAN+rVV10", "program": "dft", "energy_above_hull_meV_per_atom": 40, "magnetic_order": "antiferromagnetic"}, "notes_on_the_results": {"notes": ["With 2% less and more volume (steps of 0.02 in ln V), and the shape and atoms relaxed, in the same magnetic order, the pressure changes by +1.44 and −1.12 GPa, which is a bulk modulus of 63.9 GPa. Each 1% of volume changes a by 0.58%, b by 0.21% and c by 0.20%, and the angles too.", "The integral of the spin density's size, which is 0.11 μB per atom, changes by −5.56% when squeezed and by +5.02% when stretched, so d ln m/d ln V is 2.65.", "The remaining notes are on the crystal's structure and ground state.", "Another structure of this formula, one from the Materials Project in space group P312, lies 29 meV per atom below the crystal."]}, "run_times": {"this_property": ["r²SCAN+rVV10 relaxation in a fixed cell, 11 runs (26 atoms, 216 k-points, spin-polarised): from 94 s (3 steps) to 2.6 min (6 steps) on 16 vCPUs (AMD EPYC), summing to 25 min."]}}